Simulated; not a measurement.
{"formula": "Ca2AgGa3", "space_group": "Fmmm", "property": "plasma frequency and Fermi velocity", "method": {"name": "r²SCAN", "program": "The DFT code and BoltzTraP2 26.3.1", "known_error": "In our tests on 28 metals, its plasma frequencies missed the measured ones by 13% in the median and were mostly too high, most of all in the magnets Fe and FeSn, at 1.7 and 2.6 times the measured."}, "notes": ["BoltzTraP2 interpolated the bands from 2526 irreducible k-points. The sums over the Fermi surface are at 300 K, without spin–orbit coupling. The plasma frequency is Drude's, unscreened. All electrons are taken to have one mean free path λ, which isn't calculated. Correlations that make electrons heavier are left out."], "caution": "The crystal's structure or ground state is in some doubt; see the notes after the results.", "values": {"plasma_frequency_eV": 4.49, "rms_fermi_velocity_1e5_m_per_s": 6.47, "resistivity_times_mean_free_path_1e-16_ohm_m2": 17.0, "lowest_plasma_frequency_eV": 3.95, "highest_plasma_frequency_eV": 5.38, "resistivity_times_mean_free_path_along_best_axis_1e-16_ohm_m2": 11.5, "resistivity_times_mean_free_path_along_worst_axis_1e-16_ohm_m2": 23.2}, "structure": {"cell": {"a": 7.422, "b": 9.029, "c": 15.663}, "sites": [["Ca", "8f", 0.25, 0.25, 0.25], ["Ca", "8g", 0.2438, 0, 0], ["Ag", "8i", 0, 0, 0.1676], ["Ga", "8i", 0, 0, 0.336], ["Ga", "16m", 0, 0.2462, 0.4175]], "relaxed_in": "r²SCAN", "starting_structure": "a calculated one from the Alexandria database"}, "ground_state": {"method": "r²SCAN", "program": "dft", "energy_above_hull_meV_per_atom": 29, "magnetic_order": "none"}, "notes_on_the_results": {"notes": ["The plasma frequency is 5.38 eV along a, 4.00 along b and 3.95 along c, with a root mean square of 4.49. On their own k-mesh, these sums have 0.40 states per eV and atom at the Fermi level.", "The resistivity times λ is 11.5 × 10⁻¹⁶ Ω m² along a, 21.7 along b and 23.2 along c, with a harmonic mean of 17.0.", "The remaining notes are on the crystal's structure and ground state.", "Another structure of this formula, one from Alexandria in space group Cm, lies 19 meV per atom below the crystal."]}, "run_times": {"this_property": ["r²SCAN single point with band energies, 10 runs (12 atoms, 189 k-points): from 18 s (bands at 320 k-points) to 70 s (bands at 1,263 k-points) on 16 vCPUs, summing to 5.9 min.", "BoltzTraP2, band interpolation and Boltzmann transport, 5 runs (12 atoms): from 7 s (5 bands, 60 irreducible k-points) to 73 s (6 bands, 2,526 irreducible k-points) on 4 vCPUs (AMD EPYC), summing to 2.0 min.", "Together these used 1.7 vCPU-hours."]}}